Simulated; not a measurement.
{"material": "amorphous Si₆₂Ca₂₂Al₁₆ oxynitride with 59% N", "family": "silicate glasses and oxynitrides", "design": {"base": "Si", "second": "Al", "second_percent": 16, "third": "Ca", "third_percent": 22, "fourth": null, "fourth_percent": 0, "nitrogen": 59}, "nominal_atomic_percent": {"Al": 6.92, "Ca": 9.51, "N": 33.49, "O": 23.27, "Si": 26.81}, "method": "One cell of this glass, which learned potentials quenched from the melt and DFT then relaxed. One cell's values scatter about the glass's. Springs kept the hot anions from pairing. So fast a quench leaves more disorder than a real glass has, and the composition may really crystallise or unmix. VASP then calculated the cells in r²SCAN+rVV10 at one k-point, without spin. A cell counts as relaxed if no force is over 0.15 eV/Å. A learned potential proposes how the ions follow a strain or a field, and directions in which it slides are pinned. That can leave one cell's modulus a fifth too high. The moduli are Voigt's averages, an upper bound. Neighbours are counted within 1.32 times the cation's usual distance to its three nearest anions, and their means are over the cations. The mean bond length averages each kind of bond's median. The formation energy is from the elements' crystals and molecules, whose runs had their own cutoff and k-meshes, with no correction. The electrons' responses are plain r²SCAN's. The spectrum is of independent electrons on a finer mesh, with the empty bands raised by HSE06's shift. Tauc's line is fitted where α is 30,000 to 200,000 per cm, and no gap is given where it ends well below the cells' lowest transitions. The index is at 633 nm, from ε∞ in a finite field, with that spectrum's dispersion.", "check_against_measurements": {"summary": "Against measurements on dense films and bulk glasses of oxides and oxynitrides, this method's mean error, and its root-mean-square error in a change, were: density 1% low and 5% (45 cases); Young's modulus 18% low and 21% (29 cases); index 1% high and 3% (34 cases); dielectric constant κ 3% low and 37% (76 cases); Tauc gap 13% low and 23% (31 cases, and 1 with no value). Over amorphous materials of all sorts, they were 1% high and 2% for 50 bond lengths, and 1% high and 13% for 53 coordination numbers. No formation energy or thermal conductivity was compared.", "properties": {"density": {"bar": "met", "least_change_taken_as_resolved": "12%"}, "Young's modulus": {"bar": "missed, with an error in a change of 21% (23% among films), against a bar of 11% and 64% for predicting no change", "least_change_taken_as_resolved": "26%"}, "refractive index": {"bar": "missed, with an error in a change of 4.1% among films, against a bar of 3.5% and 19% for predicting no change", "least_change_taken_as_resolved": "7%"}, "dielectric constant κ": {"bar": "missed, with an error in a change of 37% (45% among films), against a bar of 15% and 90% for predicting no change", "least_change_taken_as_resolved": "45%"}, "Tauc gap": {"bar": "missed, with an error in a change of 23%, against a bar of 9% and 39% for predicting no change", "least_change_taken_as_resolved": "26%"}, "mean bond length": {"bar": "missed, with an error in a change of 2.7% among films, against a bar of 2% and 22% for predicting no change", "least_change_taken_as_resolved": "4%"}, "mean coordination number": {"bar": "missed, with an error in a change of 13% (15% among films), against a bar of 10% and 69% for predicting no change", "least_change_taken_as_resolved": "17%"}}}, "atoms_in_the_cell": {"Al": 7, "Ca": 10, "N": 35, "O": 24, "Si": 28}, "density_g_per_cm3": 2.91, "youngs_modulus_gpa": 144.487, "mean_coordination": 4.467, "mean_bond_length_angstrom": 1.941, "formation_energy_ev_per_atom": -1.945, "static_dielectric_constant": 9.011, "refractive_index": 1.87, "tauc_gap_ev": 4.817, "bulk_modulus_gpa": 102.019, "shear_modulus_gpa": 57.157, "electronic_dielectric_constant": 3.406, "hse06_gap_between_levels_at_gamma_ev": 4.2, "failures": [], "structure_from_the_learned_potential": {"cubic_cell_side_angstrom": 10.865, "positions_angstrom": {"Al": [[9.19, 3.088, 0.708], [9.218, 6.042, 0.709], [7.567, 1.056, 6.089], [5.256, 1.191, 1.143], [0.895, 10.289, 2.861], [7.611, 4.616, 9.379], [1.972, 5.248, 3.875]], "Ca": [[6.462, 4.819, 1.707], [9.978, 2.38, 8.405], [9.809, 0.149, 0.555], [0.237, 2.434, 2.932], [1.369, 7.903, 10.207], [2.18, 1.147, 5.728], [2.257, 8.021, 5.278], [1.631, 4.437, 10.328], [4.943, 3.357, 4.564], [7.081, 1.319, 9.489]], "N": [[7.459, 0.724, 4.185], [6.444, 10.659, 7.136], [8.061, 8.047, 8.709], [3.068, 8.572, 0.785], [7.583, 6.104, 10.737], [5.885, 6.387, 8.731], [10.648, 8.988, 8.962], [1.4, 4.809, 8.058], [6.215, 3.583, 8.577], [6.525, 6.371, 3.62], [1.754, 5.656, 5.638], [0.21, 6.22, 0.438], [3.94, 4.395, 9.942], [5.941, 8.573, 10.76], [7.406, 8.896, 2.53], [4.656, 8.084, 6.839], [7.292, 7.053, 6.335], [4.442, 1.484, 8.675], [8.88, 4.53, 1.78], [5.754, 2.121, 6.235], [0.331, 4.864, 3.113], [9.673, 6.887, 2.626], [8.488, 3.132, 9.972], [8.726, 5.107, 4.726], [3.662, 9.601, 9.112], [6.086, 9.182, 4.714], [6.18, 4.873, 5.993], [8.139, 2.83, 6.662], [2.253, 2.843, 1.146], [1.874, 1.026, 9.753], [0.51, 9.464, 6.119], [9.005, 9.251, 4.47], [4.041, 5.574, 7.294], [10.313, 6.928, 7.03], [1.977, 6.861, 2.82]], "O": [[6.712, 0.146, 0.966], [2.99, 3.208, 6.217], [0.983, 0.492, 1.493], [4.506, 1.915, 2.523], [2.238, 1.913, 3.724], [4.488, 7.968, 2.966], [6.843, 3.136, 3.154], [1.943, 8.019, 7.629], [5.568, 2.478, 0.026], [0.131, 0.298, 4.197], [10.784, 2.365, 0.152], [10.374, 9.361, 2.17], [3.488, 7.092, 9.379], [8.537, 9.159, 0.137], [10.511, 3.993, 6.335], [8.87, 0.071, 9.287], [3.305, 4.222, 3.24], [9.303, 2.666, 4.262], [8.542, 5.354, 8.088], [2.312, 9.396, 3.33], [8.876, 1.744, 1.94], [4.251, 0.045, 0.165], [4.099, 10.701, 6.307], [9.272, 0.404, 6.292]], "Si": [[0.421, 5.448, 6.812], [0.521, 6.315, 2.096], [9.117, 3.668, 5.577], [2.666, 4.671, 6.841], [5.095, 0.923, 7.156], [4.309, 5.688, 8.964], [7.473, 9.947, 4.063], [1.428, 1.637, 0.365], [7.243, 5.879, 5.069], [10.138, 10.28, 5.349], [4.274, 9.177, 10.705], [4.885, 3.08, 9.494], [9.233, 8.488, 2.958], [9.046, 9.306, 9.287], [6.858, 7.326, 9.76], [5.454, 9.524, 6.281], [6.542, 3.465, 6.93], [5.636, 6.396, 6.978], [2.976, 8.191, 2.37], [6.001, 7.928, 3.517], [3.064, 2.699, 2.568], [3.492, 8.215, 8.131], [0.291, 8.45, 7.449], [8.582, 6.866, 7.485], [3.383, 0.407, 9.525], [9.504, 5.207, 3.21], [8.011, 2.068, 3.328], [7.079, 9.421, 0.866]]}}, "structure_relaxed_by_dft": {"cubic_cell_side_angstrom": 10.869, "positions_angstrom": {"Al": [[9.209, 3.088, 0.707], [9.23, 6.041, 0.705], [7.573, 1.058, 6.101], [5.292, 1.177, 1.139], [0.886, 10.31, 2.853], [7.588, 4.651, 9.396], [1.978, 5.239, 3.884]], "Ca": [[6.472, 4.789, 1.703], [10.122, 2.951, 8.391], [9.825, 0.136, 0.502], [0.249, 2.431, 2.927], [1.358, 7.928, 10.221], [2.113, 1.088, 5.736], [2.29, 8.045, 5.284], [1.681, 4.482, 10.403], [4.955, 3.286, 4.55], [7.166, 1.392, 9.437]], "N": [[7.45, 0.721, 4.181], [6.433, 10.645, 7.127], [8.046, 8.016, 8.702], [3.06, 8.576, 0.789], [7.583, 6.102, 10.743], [5.871, 6.381, 8.741], [10.632, 8.963, 8.97], [1.324, 4.772, 8.06], [6.224, 3.594, 8.583], [6.507, 6.371, 3.598], [1.78, 5.665, 5.659], [0.23, 6.228, 0.449], [3.957, 4.388, 9.975], [5.944, 8.567, 10.768], [7.405, 8.893, 2.536], [4.638, 8.062, 6.83], [7.272, 7.026, 6.337], [4.471, 1.479, 8.695], [8.888, 4.528, 1.771], [5.77, 2.109, 6.258], [0.327, 4.876, 3.135], [9.672, 6.888, 2.613], [8.507, 3.204, 9.98], [8.689, 5.103, 4.704], [3.675, 9.593, 9.123], [6.091, 9.175, 4.718], [6.138, 4.87, 5.98], [8.143, 2.86, 6.65], [2.273, 2.843, 1.153], [1.891, 1.015, 9.762], [0.525, 9.483, 6.117], [9.021, 9.252, 4.453], [4.024, 5.529, 7.327], [10.301, 6.949, 7.006], [1.986, 6.864, 2.842]], "O": [[6.739, 0.13, 0.969], [2.939, 3.16, 6.255], [0.978, 0.505, 1.486], [4.524, 1.893, 2.521], [2.248, 1.884, 3.726], [4.48, 8.002, 2.98], [6.858, 3.127, 3.154], [1.931, 8.02, 7.636], [5.599, 2.477, 0.033], [0.131, 0.307, 4.196], [10.814, 2.404, 0.151], [10.384, 9.367, 2.158], [3.467, 7.081, 9.389], [8.557, 9.083, 0.162], [10.503, 4.059, 6.266], [8.792, 10.863, 9.335], [3.309, 4.201, 3.265], [9.313, 2.665, 4.243], [8.566, 5.335, 8.092], [2.294, 9.404, 3.335], [8.899, 1.734, 1.925], [4.268, 0.037, 0.173], [4.075, 10.686, 6.328], [9.248, 0.383, 6.275]], "Si": [[0.419, 5.494, 6.779], [0.527, 6.329, 2.113], [9.1, 3.675, 5.541], [2.643, 4.635, 6.869], [5.095, 0.907, 7.166], [4.302, 5.678, 8.987], [7.479, 9.946, 4.067], [1.443, 1.644, 0.358], [7.209, 5.875, 5.05], [10.139, 10.286, 5.342], [4.281, 9.173, 10.721], [4.903, 3.072, 9.507], [9.237, 8.49, 2.942], [9.024, 9.259, 9.304], [6.852, 7.317, 9.771], [5.453, 9.507, 6.282], [6.534, 3.475, 6.932], [5.614, 6.383, 6.984], [2.97, 8.204, 2.378], [6.001, 7.935, 3.513], [3.078, 2.679, 2.574], [3.484, 8.211, 8.138], [0.282, 8.471, 7.448], [8.573, 6.855, 7.471], [3.402, 0.405, 9.534], [9.495, 5.206, 3.204], [8.025, 2.045, 3.315], [7.098, 9.409, 0.866]]}}, "run_times": ["melt and quench on the learned potential PET-MAD-S 1.6 (with VASP's single points, to correct its pressure), 6 runs (97 to 104 atoms): 5,362 to 8,436 s each on 4 vCPUs (AMD EPYC).", "r²SCAN+rVV10 relaxation in VASP, 6 runs (97 to 104 atoms): 302 to 1,426 s each on 16 vCPUs (AMD EPYC, Intel Xeon).", "r²SCAN response to a field in VASP, 4 runs (97 to 104 atoms): 1,335 to 2,182 s each on 16 vCPUs (AMD EPYC).", "r²SCAN+rVV10 force constants in VASP, 4 runs (97 to 104 atoms): 546 to 713 s each on 16 vCPUs (AMD EPYC, Intel Xeon).", "r²SCAN+rVV10 elastic constants in VASP, 6 runs (97 to 104 atoms): 725 to 1,204 s each on 16 vCPUs (AMD EPYC, Intel Xeon).", "HSE06 levels in VASP, 4 runs (97 to 104 atoms): 104 to 287 s each on 16 vCPUs (AMD EPYC).", "r²SCAN optical spectrum in VASP, 4 runs (97 to 104 atoms): 649 to 771 s each on 16 vCPUs (AMD EPYC)."]}